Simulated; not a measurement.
{"formula": "Rh5AuIn4", "space_group": "P4/mmm", "property": "electric field gradients and quadrupole couplings", "method": {"name": "r²SCAN", "program": "dft", "known_error": "These runs use's own PAW data, which differ from the ground state's."}, "notes": ["The gradients are for atoms at rest. Vzz is the tensor's principal value of largest size. A coupling is the size of eQVzz/h, for the isotope's tabulated quadrupole moment Q (Stone, IAEA, INDC(NDS)-0833, 2021). A site's number counts its element's sites in the structure's order.", "Spin–orbit coupling is left out, which can move the gradients at and beside Au and In. In our tests it moved some heavy elements' by next to nothing, and Bi's in Bi₂Se₃ by over half."], "values": {"sites": {"Rh1": {"Vzz_1e21_V_per_m2": -1.59, "asymmetry": 0.0}, "Rh2": {"Vzz_1e21_V_per_m2": -1.51, "asymmetry": 0.0}, "Rh3": {"Vzz_1e21_V_per_m2": 1.38, "asymmetry": 0.0}, "Au": {"Vzz_1e21_V_per_m2": 1.19, "asymmetry": 0.0, "Vzz_axis": "along c (towards a neighbouring In)", "isotope": "197Au", "quadrupole_coupling_size_MHz": 15.7, "highest_NQR_line_MHz": 7.86}, "In1": {"Vzz_1e21_V_per_m2": 0.12, "asymmetry": 0.0, "isotope": "115In", "quadrupole_coupling_size_MHz": 2.21, "highest_NQR_line_MHz": 0.368}, "In2": {"Vzz_1e21_V_per_m2": 0.98, "asymmetry": 0.0, "isotope": "115In", "quadrupole_coupling_size_MHz": 18.4, "highest_NQR_line_MHz": 3.06}}}, "structure": {"cell": {"a": 3.203, "c": 15.898}, "sites": [["Rh", "1a", 0, 0, 0], ["Rh", "2g", 0, 0, 0.1996], ["Rh", "2g", 0, 0, 0.3972], ["Au", "1d", 0.5, 0.5, 0.5], ["In", "2h", 0.5, 0.5, 0.1014], ["In", "2h", 0.5, 0.5, 0.3049]], "relaxed_in": "r²SCAN", "starting_structure": "a calculated one from the Alexandria database"}, "ground_state": {"method": "r²SCAN", "program": "dft", "energy_above_hull_meV_per_atom": 38, "magnetic_order": "none"}, "notes_on_the_results": {"notes": ["By Löwdin's projections in the DFT code, Au's d orbitals hold 9.68 electrons, and dxy + dx²−y² − (dxz + dyz)/2 − dz² is +0.03, with z along the axis of Vzz. These counts move charge from anions to cations, so they compare only between sites with like neighbours, and to about 0.03 electron. A positive imbalance makes Vzz more positive, but uneven p orbitals, which aren't counted, often outweigh it.", "The gradient at Au is less sure than the known error says. Those of linear gold(I) were 11 to 38% too small, and those of square-planar gold(III) up to 1.9 mm/s off, most of all where the measured one is near zero.", "At Rh1, Rh2, Rh3, In1 and In2, a coarser mesh of k-points may change the gradient by up to a quarter, or by 0.04 × 10²¹ V/m² where it is small."]}, "run_times": {"this_property": ["r²SCAN single point with electric field gradients (10 atoms, 2,592 k-points): 50 s on 4 vCPUs (Intel Xeon).", "r²SCAN single point with electric field gradients on a coarser k-mesh as a check (10 atoms, 1,176 k-points): 52 s on 4 vCPUs (Intel Xeon).", "r²SCAN single point (10 atoms, 512 k-points): 24 s on 4 vCPUs (AMD EPYC).", "Together these used 8.4 vCPU-minutes."]}}